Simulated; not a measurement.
{"material": "amorphous Ti₀.₇Al₀.₃O₁.₃₅N₀.₃₄ on Si", "family": "amorphous insulators on silicon, germanium and other cubic channels", "design": {"channel": "Si", "host": "Ti", "guest": "Al", "share": 0.3, "nitrogen": 0.2}, "what": "one cell of amorphous Ti₀.₇Al₀.₃O₁.₃₅N₀.₃₄", "formula": "Al12Ti29N14O55", "method": "Quenched from the melt with the learned potential PET-MAD, which also gave the vibrations, and relaxed with its cell in r²SCAN (our DFT code). The gap with vibrations is from one snapshot, so its difference from the gap at rest is noisy. A gap is at Γ. It passes over one filled level for every 20 anions, and up to as many empty ones that are spread over fewer than ten atoms. Our DFT code is version 0.2.0, and VASP is version 6.6.1, in our patched build r10. PET-MAD gives forces in two ways, as the gradient of its energy and by a quicker direct prediction, which needn't agree with it. This cell was quenched with the gradient, and the glasses in the method's own check against measurements with the direct forces. The optical permittivity is from r²SCAN in VASP.", "check_against_measurements": {"summary": "This method failed its check, against internal photoemission from one group on 12 channels and photoemission from seven groups on silicon. Between channels, a change in the insulator's conduction edge over the channel's valence edge was 0.68 eV off (root mean square), where 0.5 was allowed and predicting no change gives 0.70. A change of insulator was 0.69 eV off for electrons, against 0.64, and 0.87 for holes, against 0.92. Without silica, both were about twice as far off as predicting no change. Against internal photoemission, the conduction edges of insulators other than silica lay 0.5 eV too low on silicon, on average, and 0.5 eV too high on germanium. Barriers for holes were 0.7 eV too high on average, and Al₂O₃'s and HfO₂'s on silicon 0.9 to 2.3 eV too high. Nine of the alloy channels weren't compared, SiGe among them. The channel's gap, which the barrier for electrons subtracts, is unchecked, as are the density, the permittivity and the bonds.", "properties": {}}, "caveats": ["By our own rule, a cell is partly crystallised if its cations' strongest Bragg peak is over half a perfect crystal's. Glassy ones have 0.15 to 0.4 of it, and some lie between.", "The hybrid's gaps of these glasses can miss those of real films by about 2 eV either way. Silica's is 9.9 eV against a measured 8.9 (Afanas'ev and Stesmans, 2000)."], "quench_ps": 14.4, "partly_crystallised": false, "density_g_cm3": 3.694, "optical_permittivity_zz": 5.631, "gap_ev": {"r2scan": 2.332, "hse06": 3.264, "dielectric_dependent_pbe0": 3.43, "dielectric_dependent_pbe0_with_vibrations": 3.24}, "cations": {"Al": {"anions_around": 5.0, "median_bond_angstrom": 1.851}, "Ti": {"anions_around": 5.552, "median_bond_angstrom": 1.962}}, "largest_force_left_ev_angstrom": 0.324, "structure_from_learned_potential": {"lattice_angstrom": [[10.866, 0.0, 0.0], [0.0, 10.866, 0.0], [0.0, 0.0, 10.866]], "sites_fractional": [["O", 0.9724, 0.8744, 0.5245], ["Al", 0.0332, 0.8079, 0.6978], ["O", 0.0673, 0.4314, 0.0023], ["N", 0.4458, 0.9261, 0.9265], ["Al", 0.1211, 0.534, 0.6167], ["O", 0.3694, 0.0996, 0.4651], ["Al", 0.4859, 0.2238, 0.4261], ["O", 0.3714, 0.7384, 0.8042], ["O", 0.5779, 0.396, 0.1001], ["Ti", 0.2124, 0.1888, 0.5038], ["O", 0.3314, 0.7741, 0.1632], ["Ti", 0.5719, 0.9968, 0.0259], ["O", 0.4369, 0.899, 0.6363], ["Ti", 0.3698, 0.2396, 0.7602], ["O", 0.2531, 0.2796, 0.8618], ["O", 0.173, 0.5376, 0.7753], ["O", 0.2428, 0.6041, 0.987], ["Ti", 0.4126, 0.5073, 0.5449], ["Al", 0.3875, 0.936, 0.4805], ["O", 0.7258, 0.7736, 0.4924], ["O", 0.821, 0.0561, 0.468], ["Al", 0.8228, 0.9818, 0.8527], ["Ti", 0.9915, 0.0298, 0.4617], ["O", 0.4672, 0.9637, 0.17], ["Ti", 0.7124, 0.4122, 0.2116], ["O", 0.5239, 0.1552, 0.0434], ["N", 0.7673, 0.3101, 0.6407], ["O", 0.2806, 0.5263, 0.2336], ["Al", 0.2138, 0.6491, 0.1528], ["Ti", 0.5811, 0.7883, 0.5779], ["O", 0.0133, 0.4582, 0.2546], ["O", 0.6573, 0.9835, 0.8616], ["Ti", 0.7779, 0.6373, 0.7696], ["N", 0.4832, 0.5823, 0.944], ["O", 0.2519, 0.5175, 0.5179], ["Ti", 0.6045, 0.4551, 0.9291], ["O", 0.0124, 0.9435, 0.1026], ["Ti", 0.8722, 0.3685, 0.8028], ["N", 0.075, 0.1201, 0.5856], ["Ti", 0.8709, 0.2304, 0.0234], ["O", 0.8658, 0.7694, 0.7056], ["Ti", 0.7731, 0.127, 0.3088], ["Ti", 0.1246, 0.7881, 0.4378], ["N", 0.0575, 0.6831, 0.5737], ["O", 0.5101, 0.3588, 0.5283], ["O", 0.1122, 0.9615, 0.3564], ["N", 0.5313, 0.636, 0.5093], ["Ti", 0.2979, 0.8997, 0.7951], ["Ti", 0.532, 0.0146, 0.7445], ["O", 0.8973, 0.2925, 0.4183], ["O", 0.7149, 0.4502, 0.3816], ["O", 0.6368, 0.1661, 0.4176], ["O", 0.0559, 0.7441, 0.8515], ["Ti", 0.6767, 0.6202, 0.4078], ["O", 0.8097, 0.5335, 0.1513], ["O", 0.1796, 0.8846, 0.6885], ["O", 0.1102, 0.6981, 0.294], ["O", 0.9977, 0.4233, 0.6099], ["O", 0.6474, 0.9679, 0.6204], ["O", 0.8216, 0.0751, 0.9971], ["N", 0.9907, 0.2458, 0.8594], ["O", 0.5088, 0.8686, 0.3947], ["Ti", 0.5423, 0.7413, 0.9076], ["Ti", 0.2762, 0.3647, 0.2578], ["O", 0.996, 0.9731, 0.8156], ["O", 0.4174, 0.4958, 0.7073], ["Ti", 0.1375, 0.2912, 0.9872], ["Ti", 0.0746, 0.5888, 0.9198], ["Ti", 0.9584, 0.6206, 0.236], ["N", 0.158, 0.2648, 0.3575], ["O", 0.0435, 0.2092, 0.1143], ["O", 0.9546, 0.1028, 0.2949], ["O", 0.9146, 0.5396, 0.8305], ["O", 0.8465, 0.7713, 0.1818], ["O", 0.2907, 0.2831, 0.6168], ["Al", 0.0859, 0.0455, 0.2059], ["Ti", 0.8521, 0.4133, 0.5286], ["Ti", 0.499, 0.8019, 0.234], ["Ti", 0.3371, 0.5822, 0.8444], ["O", 0.62, 0.7411, 0.7442], ["N", 0.7743, 0.3433, 0.9377], ["O", 0.2927, 0.309, 0.0925], ["O", 0.0533, 0.6612, 0.0826], ["N", 0.8044, 0.2681, 0.194], ["N", 0.4313, 0.2999, 0.2894], ["O", 0.674, 0.4856, 0.7683], ["O", 0.7394, 0.0033, 0.2058], ["N", 0.6102, 0.6607, 0.2538], ["Ti", 0.9972, 0.2956, 0.2847], ["Al", 0.8834, 0.7157, 0.5377], ["Al", 0.997, 0.1206, 0.7391], ["Ti", 0.321, 0.9285, 0.0756], ["N", 0.6056, 0.8139, 0.0688], ["O", 0.8786, 0.6397, 0.3842], ["O", 0.798, 0.5749, 0.5949], ["O", 0.2362, 0.0457, 0.1464], ["N", 0.5587, 0.1759, 0.6835], ["O", 0.8331, 0.0879, 0.7194], ["Al", 0.4582, 0.2784, 0.1217], ["Al", 0.8487, 0.9233, 0.1067], ["O", 0.2034, 0.9017, 0.9432], ["O", 0.3525, 0.0722, 0.7662], ["Al", 0.0333, 0.8758, 0.9503], ["Ti", 0.7171, 0.1203, 0.5923], ["Ti", 0.5995, 0.3501, 0.6817], ["Ti", 0.7178, 0.6899, 0.113], ["O", 0.8577, 0.8546, 0.955], ["O", 0.5099, 0.3359, 0.8459], ["O", 0.2798, 0.82, 0.4595], ["O", 0.706, 0.634, 0.9398]]}, "structure_after_r2scan": {"lattice_angstrom": [[11.015, -0.129, 0.08], [-0.129, 10.88, -0.297], [0.08, -0.297, 10.466]], "sites_fractional": [["O", 0.9603, 0.8736, 0.5126], ["Al", 0.0325, 0.8157, 0.7059], ["O", 0.0603, 0.4343, 0.0058], ["N", 0.4498, 0.9242, 0.9276], ["Al", 0.1175, 0.5348, 0.5911], ["O", 0.376, 0.0849, 0.449], ["Al", 0.4693, 0.221, 0.4235], ["O", 0.3644, 0.733, 0.7941], ["O", 0.5721, 0.4093, 0.1138], ["Ti", 0.2004, 0.1499, 0.483], ["O", 0.3334, 0.776, 0.151], ["Ti", 0.5834, 0.0148, 0.0663], ["O", 0.436, 0.895, 0.641], ["Ti", 0.3612, 0.2317, 0.7565], ["O", 0.2346, 0.2759, 0.857], ["O", 0.1653, 0.5296, 0.755], ["O", 0.2349, 0.5926, 0.9773], ["Ti", 0.4204, 0.4808, 0.5143], ["Al", 0.3987, 0.9306, 0.4794], ["O", 0.7252, 0.7596, 0.4941], ["O", 0.7947, 0.0569, 0.4615], ["Al", 0.828, 0.9628, 0.8688], ["Ti", 0.9689, 0.0289, 0.4568], ["O", 0.4683, 0.9602, 0.1917], ["Ti", 0.7452, 0.414, 0.1526], ["O", 0.5187, 0.1666, 0.0897], ["N", 0.7679, 0.2962, 0.6422], ["O", 0.2742, 0.5489, 0.231], ["Al", 0.2105, 0.6625, 0.1428], ["Ti", 0.5771, 0.7772, 0.5679], ["O", 0.0573, 0.4439, 0.279], ["O", 0.6645, 0.9908, 0.8917], ["Ti", 0.7715, 0.6354, 0.7678], ["N", 0.4693, 0.5865, 0.9395], ["O", 0.2442, 0.4905, 0.4841], ["Ti", 0.5813, 0.4633, 0.9378], ["O", 0.04, 0.944, 0.1104], ["Ti", 0.8506, 0.3731, 0.8089], ["N", 0.0566, 0.1185, 0.5834], ["Ti", 0.8996, 0.2341, 0.0137], ["O", 0.8626, 0.7716, 0.7129], ["Ti", 0.7627, 0.1482, 0.308], ["Ti", 0.1303, 0.8037, 0.4487], ["N", 0.0591, 0.6896, 0.5686], ["O", 0.5263, 0.3424, 0.5364], ["O", 0.128, 0.9923, 0.3765], ["N", 0.5299, 0.6151, 0.4931], ["Ti", 0.2973, 0.8952, 0.7872], ["Ti", 0.5332, 0.0046, 0.7691], ["O", 0.8835, 0.2658, 0.4127], ["O", 0.7303, 0.4469, 0.3585], ["O", 0.6144, 0.1788, 0.3662], ["O", 0.057, 0.733, 0.843], ["Ti", 0.6819, 0.6077, 0.3892], ["O", 0.8382, 0.5631, 0.1372], ["O", 0.1797, 0.889, 0.6715], ["O", 0.108, 0.7194, 0.2931], ["O", 0.9912, 0.4311, 0.5711], ["O", 0.6475, 0.9513, 0.6396], ["O", 0.8635, 0.0744, 0.0013], ["N", 0.966, 0.2545, 0.8437], ["O", 0.5227, 0.8555, 0.4045], ["Ti", 0.5331, 0.745, 0.9067], ["Ti", 0.2412, 0.4138, 0.3101], ["O", 0.9994, 0.9582, 0.8208], ["O", 0.3992, 0.4884, 0.6842], ["Ti", 0.1647, 0.3113, 0.0109], ["Ti", 0.0723, 0.5765, 0.9058], ["Ti", 0.9497, 0.6659, 0.2309], ["N", 0.1493, 0.2319, 0.344], ["O", 0.0564, 0.2095, 0.1083], ["O", 0.9395, 0.0709, 0.2741], ["O", 0.907, 0.5401, 0.8295], ["O", 0.859, 0.8026, 0.2122], ["O", 0.2939, 0.2503, 0.6032], ["Al", 0.1077, 0.0634, 0.2127], ["Ti", 0.8419, 0.4046, 0.5141], ["Ti", 0.4985, 0.7919, 0.2288], ["Ti", 0.3312, 0.5774, 0.8273], ["O", 0.6149, 0.7308, 0.7429], ["N", 0.7737, 0.3593, 0.9681], ["O", 0.2962, 0.3318, 0.1101], ["O", 0.0584, 0.691, 0.0696], ["N", 0.8288, 0.276, 0.1882], ["N", 0.4006, 0.3409, 0.3329], ["O", 0.6724, 0.4733, 0.7796], ["O", 0.7248, 0.0191, 0.1818], ["N", 0.6257, 0.6678, 0.2393], ["Ti", 0.0008, 0.2923, 0.2824], ["Al", 0.8829, 0.7145, 0.5381], ["Al", 0.993, 0.1096, 0.7459], ["Ti", 0.3306, 0.9334, 0.0725], ["N", 0.5971, 0.8169, 0.0716], ["O", 0.8803, 0.6319, 0.3838], ["O", 0.793, 0.5677, 0.5985], ["O", 0.254, 0.0615, 0.1407], ["N", 0.5639, 0.1618, 0.7018], ["O", 0.835, 0.0631, 0.7311], ["Al", 0.449, 0.3043, 0.1588], ["Al", 0.8784, 0.9583, 0.1351], ["O", 0.2109, 0.8859, 0.9423], ["O", 0.3526, 0.0684, 0.7811], ["Al", 0.0447, 0.8464, 0.9717], ["Ti", 0.7226, 0.1018, 0.6168], ["Ti", 0.6027, 0.3314, 0.6888], ["Ti", 0.7319, 0.723, 0.1008], ["O", 0.8561, 0.8463, 0.9839], ["O", 0.4901, 0.3401, 0.8491], ["O", 0.2887, 0.8189, 0.4418], ["O", 0.6951, 0.6376, 0.9426]]}, "run_times": ["r²SCAN and HSE06 on the channel's crystal in our DFT code (8 atoms): 26 s on 16 vCPUs (Intel Xeon).", "melt and quench of the insulator on the channel with PET-MAD, 10 runs (226 atoms): 1,155 to 1,613 s each on 16 vCPUs (AMD EPYC).", "r²SCAN relaxation of the stack in our DFT code, 10 runs (226 atoms): 199 to 655 s each on 16 vCPUs (AMD EPYC, Intel Xeon).", "melt, quench and vibrations of the glass with PET-MAD, on its energy's gradient, 6 runs (110 atoms): 2,274 to 2,552 s each on 4 vCPUs (Intel Xeon).", "r²SCAN relaxation of the glass in our DFT code, 6 runs (110 atoms): 135 to 462 s each on 16 vCPUs (AMD EPYC, Intel Xeon).", "levels of the glass in our DFT code, once with HSE06 and twice with dielectric-dependent PBE0, 6 runs (110 atoms): 293 to 779 s each on 16 vCPUs (AMD EPYC, Intel Xeon)."]}